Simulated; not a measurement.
{"formula": "Ag4BrClF2", "space_group": "Pmmn", "property": "electric field gradients and quadrupole couplings", "method": {"name": "r²SCAN", "program": "dft", "known_error": "In our tests on 74 crystals, 83 quadrupole couplings of various elements lay typically 10% from the measured ones, and within 25% four times in five, though small ones can be far off."}, "notes": ["The gradients are for atoms at rest. Vzz is the tensor's principal value of largest size. A coupling is the size of eQVzz/h, for the isotope's tabulated quadrupole moment Q (Stone, IAEA, INDC(NDS)-0833, 2021). A site's number counts its element's sites in the structure's order.", "The remaining notes are on the crystal's structure and ground state.", "r²SCAN puts Cu's and Ag's filled d levels too high, so such a compound's gap is typically 1 to 2 eV too narrow, and can close."], "structure": {"origin_choice": 2, "cell": {"a": 5.38, "b": 8.185, "c": 7.498}, "sites": [["Ag", "2a", 0.25, 0.25, 0.1269], ["Ag", "2b", 0.25, 0.75, 0.2617], ["Ag", "4e", 0.25, 0.5711, 0.6099], ["Br", "2a", 0.25, 0.25, 0.7593], ["Cl", "2b", 0.25, 0.75, 0.8814], ["F", "4e", 0.25, 0.0351, 0.3368]], "relaxed_in": "r²SCAN", "starting_structure": "a calculated one from the Alexandria database"}, "values": {"sites": {"Ag1": {"Vzz_1e21_V_per_m2": 3.21, "asymmetry": 0.78}, "Ag2": {"Vzz_1e21_V_per_m2": 9.78, "asymmetry": 0.12}, "Ag3": {"Vzz_1e21_V_per_m2": -8.79, "asymmetry": 0.01}, "Br": {"Vzz_1e21_V_per_m2": 11.7, "asymmetry": 0.16, "isotope": "79Br", "quadrupole_coupling_size_MHz": 87.0, "highest_NQR_line_MHz": 43.7}, "Cl": {"Vzz_1e21_V_per_m2": 8.28, "asymmetry": 0.69, "Vzz_axis": "along c", "isotope": "35Cl", "quadrupole_coupling_size_MHz": 16.4, "highest_NQR_line_MHz": 8.81}, "F": {"Vzz_1e21_V_per_m2": 6.94, "asymmetry": 0.07}}}, "ground_state": {"method": "r²SCAN", "program": "dft", "energy_above_hull_meV_per_atom": 40, "magnetic_order": "none"}, "notes_on_the_results": {"notes": ["By Löwdin's projections, Cl's p orbital along the axis of Vzz holds 1.77 electrons, and the two across it 1.88 each on average. These counts move charge from anions to cations, so they compare only between sites with like neighbours, and to about 0.03 electron. In our tests an imbalance of under 0.2 electron followed the gradient poorly."]}, "run_times": {"this_property": ["r²SCAN single point with electric field gradients (16 atoms, 120 k-points): 21 s on 4 vCPUs (Intel Xeon).", "r²SCAN single point (16 atoms, 120 k-points): 31 s on 4 vCPUs (Intel Xeon).", "Together these used 3.5 vCPU-minutes."]}}